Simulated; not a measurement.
{"formula": "NbVO5", "space_group": "P2_1/c", "property": "refractive index and optical absorption", "method": {"name": "r²SCAN by independent particles, moved to HSE06's gap, without excitons, local fields, phonons or spin–orbit coupling", "program": "dft", "known_error": "In our tests on 54 crystals with direct gaps over 1.2 eV, it missed the refractive index measured below the gap by 3% on average, while Abbe numbers were about a quarter too high, and absorption near the edge was often only half the measured."}, "notes": ["The onsets share the error of HSE06's gap. In our tests on 25 oxides of early transition metals to which it gave 2 to 4 eV, HSE06 missed the measured gap, mostly an edge of absorption, by 0.4 eV on average, and was usually too wide.", "The remaining notes are on the crystal's structure and ground state.", "In our tests on thirteen oxides of pentavalent V, the gap in r²SCAN was from 13% narrower than the measured one to 30% wider, and more often wider."], "structure": {"cell": {"a": 13.765, "b": 5.521, "c": 13.87, "beta": 120.23}, "sites": [["Nb", "4e", 0.0589, 0.2393, 0.202], ["Nb", "4e", 0.4415, 0.7593, 0.6431], ["V", "4e", 0.1542, 0.7363, 0.0921], ["V", "4e", 0.3461, 0.2367, 0.9382], ["O", "4e", 0.0072, 0.5283, 0.2424], ["O", "4e", 0.0766, 0.744, 0.4497], ["O", "4e", 0.1183, 0.5333, 0.6493], ["O", "4e", 0.1293, 0.0301, 0.6334], ["O", "4e", 0.2043, 0.2497, 0.3396], ["O", "4e", 0.2955, 0.7424, 0.634], ["O", "4e", 0.3797, 0.0339, 0.5311], ["O", "4e", 0.3746, 0.5308, 0.5042], ["O", "4e", 0.4225, 0.2347, 0.3724], ["O", "4e", 0.4949, 0.0271, 0.2355]], "relaxed_in": "r²SCAN", "starting_structure": "a calculated one from the Materials Project"}, "values": {"refractive_index_at_long_wavelengths": 2.12, "electronic_permittivity": 4.5, "refractive_index_at_589_nm": 2.23, "refractive_index_at_589_nm_by_polarisation": {"at 4° from c": 2.22, "nearly perpendicular to the bc plane": 2.23, "along b": 2.23}, "birefringence_at_long_wavelengths": 0.018, "birefringence_at_589_nm": 0.016, "abbe_number": 14, "onset_of_direct_absorption_at_1_per_μm_eV": 3.68, "onset_above_band_gap_eV": 0.3, "onset_of_direct_absorption_at_10_per_μm_eV": 4.01, "direct_absorption_at_589_nm_per_μm": 0, "efficiency_of_an_ideal_solar_cell_0.5_μm_thick_by_direct_absorption_percent": 0.8}, "ground_state": {"method": "r²SCAN", "program": "dft", "energy_above_hull_meV_per_atom": 0, "magnetic_order": "none"}, "notes_on_the_results": {"notes": ["Every transition is moved up by 0.95 eV, which makes the least direct gap 3.39 eV, as in HSE06. That is also its band gap.", "The transition across r²SCAN's least direct gap, at Γ, is forbidden or nearly so: its Kane energy 2|p|²/m is under 0.01 eV. The first transition at that point whose mean Kane energy is 1 eV or more lies 0.62 eV higher.", "Some polarisation reaches 1 per μm at 3.54 eV, and at 3.74 eV all of them do, a spread of 0.20 eV. The first polarisation lies perpendicular to the bc plane and the last along b, 90° apart.", "Up to 10 eV, the mean ε₂, smoothed by 0.1 eV, has a peak of 8.1 at 5.4 eV."]}, "run_times": {"this_property": ["HSE06 single point with band energies (56 atoms, 12 k-points, bands at 6 k-points): 45 s on 32 vCPUs (AMD EPYC).", "r²SCAN single point with independent-particle optics (56 atoms, 24 k-points, 12-point k-mesh for the optics, 489 bands, k·p interpolation between the k-points): 2.4 min on 16 vCPUs (AMD EPYC).", "r²SCAN single point with independent-particle optics (56 atoms, 24 k-points, 1 k-point for the optics, 163 empty bands): 52 s on 16 vCPUs (AMD EPYC).", "Together these used 76 vCPU-minutes."]}}